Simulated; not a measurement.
{"material": "amorphous AlScO₃ on GaN", "family": "amorphous insulators on GaN and silicon carbide", "design": {"channel": "GaN", "host": "Sc", "guest": "Al", "share": 0.5, "nitrogen": 0}, "what": "band alignment of amorphous AlScO₃ on GaN(0001)", "method": "The line-up is the mean of 10 stacks in r²SCAN, and the insulator's edges are the median of 6 vibrating cells in dielectric-dependent PBE0. All were quenched with the learned potential PET-MAD. The channel's edges are HSE06's, with spin–orbit coupling. The code is our DFT code, but for the channel's lattice and spin–orbit shift and the permittivity, which are VASP's. The interfaces are abrupt, with no interlayer. A stack has a gap if r²SCAN gives it over 0.3 eV at its one k-point. The others are averaged in, and the barriers are unsound if they are the majority. VASP is version 6.6.1, in our patched build r9 for the channel, and our patched build r10 for the permittivity. Stacks and cells of the glass are tested by their structures, with limits of our own, and those that fail are left out of the means. A stack fails if no chain of bonds leads through its insulator, if it holds a molecule of N₂, or if it partly crystallised. A cell of the glass fails for either of the last two reasons, and also counts as partly crystallised if neighbouring cations' bond-order vectors q₆ overlap by over 0.5 on average. One with a bond between two anions is also run in r²SCAN on 2×2×2 k-points, and fails unless it has a gap of at least 0.5 eV there. Any that fail several tests are counted under only one. The method's own check against measurements was made without these tests. PET-MAD gives forces in two ways, as the gradient of its energy and by a quicker direct prediction, which needn't agree with it. The glass alone was quenched with the gradient. The stacks, and the glasses in the method's own check against measurements, were quenched with the direct forces. On average, the middles of the stacks' films are 86% as dense as the glass. The optical permittivity is from r²SCAN in VASP.", "check_against_measurements": {"summary": "Barriers for holes were compared with 18 photoemission values from three groups, mostly of simple oxides on GaN. A change of insulator within one group's values was 0.63 eV off, against 1.03 eV for predicting no change, but among the metal oxides alone it was hardly better than predicting no change. Barriers for electrons failed the same check (1.6 eV off, no better than no change), and oxynitrides, the interface's own dipole and the other properties are unchecked.", "properties": {"barrier for holes": {"bar": "missed, with an error in a change of 0.63 eV, where 0.5 was allowed and predicting no change gives 1.03", "least_change_taken_as_resolved": "0.65 eV"}}, "failed": {"barrier for electrons": "an error in a change of 1.63 eV, against a bar of 0.50 and 1.60 for predicting no change"}}, "known_limit": "Against 12 measured cases on GaN and SiC, ten of this method's conduction edges were within about 0.8 eV, as often high as low. MgO's was about 3 eV too low, and that of an oxide of Al and Ti 1.5 eV too high. So a change in the barrier for electrons between insulators was no better than predicting none.", "caveats": ["By our own rule, a cell is partly crystallised if its cations' strongest Bragg peak is over half a perfect crystal's. Glassy ones have 0.15 to 0.4 of it, and some lie between.", "The hybrid's gaps of these glasses can miss those of real films by about 2 eV either way. Silica's is 9.9 eV against a measured 8.9 (Afanas'ev and Stesmans, 2000), and MgO's barriers on GaN are 2.3 eV for holes and 0.1 for electrons, against a measured 1.2 and 2.8 (Supardan and colleagues, 2019)."], "against_photoemission": "This very pair wasn't compared. In the check's Al₂O₃ on GaN, the insulator's conduction edge over the channel's valence edge is 0.13 eV above the median of 3 series of measurements (whose values span 0.8 eV), and the barrier for holes is within 0.1 eV of the median of 2 series of measurements (whose values span 0.8 eV). In the check's Al₀.₆₄Ti₀.₃₆O₁.₆₈ on GaN, the insulator's conduction edge over the channel's valence edge is 1.55 eV above one group's measured value, and the barrier for holes is 0.66 eV above one group's measured value. This design may miss by another amount.", "percent_of_stacks_with_a_gap": 100.0, "channel_gap_ev": 3.154, "values": {"electron_barrier_ev": 2.206, "hole_barrier_ev": 1.205, "insulator_gap_ev": 6.565, "density_g_cm3": 3.316, "optical_permittivity": 3.418}, "standard_errors_of_sampling": {"electron_barrier_ev": 0.108, "hole_barrier_ev": 0.097, "insulator_gap_ev": 0.139, "density_g_cm3": 0.032, "optical_permittivity": 0.026}, "tests_of_the_structures": {"stacks": {"calculated": 10, "passed": 10}, "cells_of_the_glass": {"calculated": 6, "passed": 6}}, "definitions": "The barrier for holes is the channel's valence edge less the insulator's, and that for electrons is the insulator's conduction edge less the channel's. By our own rule, the glass's valence edge passes over one filled level for every 20 anions, which in oxides usually puts it 0.2 to 0.7 eV under the highest, and with nitrogen can put it further. Its conduction edge passes over up to as many empty levels that are spread over fewer than ten atoms.", "run_times": ["r²SCAN and HSE06 on the channel's crystal in our DFT code (4 atoms): 11 s on 16 vCPUs (Intel Xeon).", "melt and quench of the insulator on the channel with PET-MAD, 10 runs (297 atoms): 709 to 1,213 s each on 16 vCPUs (AMD EPYC, Intel Xeon).", "r²SCAN relaxation of the stack in our DFT code, 10 runs (387 atoms): 383 to 1,516 s each on 16 vCPUs (AMD EPYC, Intel Xeon).", "melt, quench and vibrations of the glass with PET-MAD, on its energy's gradient, 6 runs (115 atoms): 4,262 to 4,514 s each on 4 vCPUs (AMD EPYC).", "r²SCAN relaxation of the glass in our DFT code, 6 runs (115 atoms): 136 to 219 s each on 16 vCPUs (AMD EPYC, Intel Xeon).", "levels of the glass in our DFT code, once with HSE06 and twice with dielectric-dependent PBE0, 6 runs (115 atoms): 196 to 731 s each on 16 vCPUs (AMD EPYC, Intel Xeon)."]}